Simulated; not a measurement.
{"formula": "Mg2Mo3O8", "space_group": "P6_3mc", "property": "point defect", "of": {"defect": "Nb on Mo's site"}, "method": {"name": "HSE06 supercell at one k-point, with the atoms held where r²SCAN left them after a search in PBEsol, and corrected for its size", "program": "VASP 6.6.1, with our DFT code for the band gap and the permittivities, and pydefect 0.10.1 for the correction", "known_error": "Only two deep acceptors' levels were checked, which were 0.06 and 0.13 eV deeper than measured."}, "notes": ["Charges from +1 to −1 were calculated, in a supercell of 78 atoms whose images lie 9.9 Å apart. There, at one mean-value k-point, away from Γ, VASP relaxed nine defect structures with PBEsol, and then, with r²SCAN, the best at each charge that the defect held. A relaxation stops, often at its first step in the second functional, once it is predicted to gain under 4 meV more in the first or 8 meV in the second, and that gain is counted. One that runs out of steps may have up to 50 meV left. The size correction (after Kumagai and Oba) uses a static permittivity of 6.8 to 13.8 by axis.", "Where Nb has a partly filled d or f shell, its levels are less sure, since its structures and spins are r²SCAN's, and a hybrid too can misplace such a shell.", "Only the nearest neighbours are listed, so longer bonds may be left out.", "In such a compound of Mo, HSE06's gap may be too wide as well as too narrow, and the levels' depths err with it.", "The remaining notes are on the crystal's structure and ground state.", "The gap in r²SCAN is typically 20 to 30% too narrow, by our tests."], "structure": {"cell": {"a": 5.754, "c": 9.923}, "sites": [["Mg", "2b", "1/3", "2/3", 0], ["Mg", "2b", "1/3", "2/3", 0.4355], ["Mo", "6c", 0.1455, 0.8545, 0.6968], ["O", "2a", 0, 0, 0.0543], ["O", "2b", "1/3", "2/3", 0.8024], ["O", "6c", 0.1674, 0.8326, 0.3138], ["O", "6c", 0.4875, 0.5125, 0.5806]], "relaxed_in": "r²SCAN", "starting_structure": "a measured one from the Crystallography Open Database"}, "values": {"host_band_gap_eV": 2.98, "stable_charges": [1, 0, -1], "transition_levels": [{"charges": "+1/0", "above_valence_band_eV": 1.0, "below_conduction_band_eV": 1.99}, {"charges": "0/-1", "above_valence_band_eV": 1.78, "below_conduction_band_eV": 1.21}]}, "ground_state": {"method": "r²SCAN", "program": "our DFT code", "energy_above_hull_meV_per_atom": 0, "magnetic_order": "none"}, "notes_on_the_results": {"notes": ["VASP then ran HSE06 on three of the defect's structures and on the perfect cell, with the atoms held. Those are the states that were stable in r²SCAN or might become so, and the hybrid hasn't tested any other charge. The valence-band top is the perfect cell's highest level, moved by r²SCAN's step from its k-point to the true top, and the gap of 3.0 eV is HSE06's by our DFT code.", "As the Fermi level rises through the gap, the defect's charge goes from +1 to 0, then −1. (+1/0) lies 1.00 eV above the valence-band top and 1.99 eV below the conduction-band bottom. (0/−1) lies 1.78 eV above the valence-band top and 1.21 eV below the conduction-band bottom.", "Counting from the valence-band top, the study from r²SCAN's energies, in the same gap, has (+1/0) at 1.05 eV; (0/−1) at 1.81 eV.", "At a charge of +1, it has 6 O at 1.99 to 2.12 Å, where Mo had 6 O at 1.95 to 2.15 Å. At a charge of 0, with one unpaired electron and 83% of the atoms' spin on two Mo and one Nb, it has 6 O at 2.00 to 2.14 Å, where Mo had 6 O at 1.95 to 2.15 Å. At a charge of −1, it has 6 O at 2.01 to 2.20 Å, where Mo had 6 O at 1.95 to 2.15 Å."]}, "run_times": {"this_property": ["Our DFT code, r²SCAN single point (26 atoms, 48 k-points): 14 s on 4 vCPUs (Intel Xeon).", "Our DFT code, HSE06 single point with band energies (26 atoms, 48 k-points, bands at 1 k-point): 59 s on 16 vCPUs (AMD EPYC).", "Our DFT code, r²SCAN single point with band energies (26 atoms, 75 k-points, bands at 4 k-points): 21 s on 4 vCPUs (Intel Xeon).", "Our DFT code, r²SCAN DFPT Γ-point phonons, permittivity and Born charges with their ground state (26 atoms, 75 k-points, further k-points of its own for the field's response): 3.0 min on 16 vCPUs (Intel Xeon).", "pydefect, finite-size charge corrections, 10 runs: 2 to 3 s each on 4 vCPUs (AMD EPYC), summing to 27 s.", "Its runs, timed or not, include those on the perfect crystal, and the semilocal search for the defect's structures."]}}